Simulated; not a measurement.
{"material": "amorphous Ni₅₉Co₂₆Hf₁₅", "nominal_atomic_percent": {"Co": 26.0, "Hf": 15.0, "Ni": 59.0}, "how_its_cells_were_made": "The learned potential PET-OMat-S 1.0 cooled 4 melts of about 100 atoms (starting temperature 1800 to 2100 K) at 15 to 43 K/ps, with its pressure corrected to DFT's, to 45% of their starting temperature, and then to 300 K in a few ps. VASP, in r²SCAN at one k-point, with collinear spin from a ferromagnetic start, then relaxed each glass's atoms and volume at 0 K. So fast a quench leaves more disorder than a real glass has, and the composition may really crystallise or unmix.", "cell": "Number 4 of 4. One cell's values scatter about the glass's.", "atoms_in_the_cell": {"Co": 26, "Hf": 15, "Ni": 59}, "structure": {"method": "A learned potential's quench, relaxed in r²SCAN by VASP.", "cubic_cell_side_angstrom": 10.675, "positions_angstrom": {"Co": [[8.61, 9.74, 6.42], [9.31, 1.35, 2.97], [0.77, 9.85, 0.2], [8.25, 1.64, 7.77], [0.6, 2.07, 4.37], [7.27, 2.03, 3.88], [6.15, 2.69, 0.69], [5.57, 2.66, 5.5], [1.87, 4.05, 6.35], [3.8, 2.67, 7.09], [9.1, 3.51, 4.01], [5.45, 7.15, 1.58], [7.88, 3.44, 6.14], [9.57, 8.18, 0.33], [3.53, 0.52, 8.18], [7.18, 5.72, 6.38], [7.49, 6.65, 0.67], [2.29, 9.92, 6.57], [5.86, 4.11, 7.39], [8.21, 2.99, 1.82], [6.92, 0.87, 5.91], [4.89, 9.46, 1.31], [0.53, 4.34, 4.29], [10.26, 2.16, 8.99], [6.63, 4.38, 4.38], [10.17, 1.38, 0.61]], "Hf": [[8.96, 7.79, 2.85], [10.58, 10.13, 4.59], [2.47, 7.04, 6.99], [3.11, 7.72, 2.91], [3.22, 3.09, 4.44], [6.11, 0.37, 10.05], [5.11, 4.96, 10.11], [5.07, 0.34, 3.55], [5.22, 6.97, 5.13], [1.94, 1.83, 0.17], [9.31, 10.2, 9.21], [0.6, 4.91, 8.6], [4.95, 8.1, 9.69], [9.17, 7.08, 7.56], [0.77, 6.27, 0.92]], "Ni": [[4.45, 5.28, 3.27], [6.68, 3.05, 9.13], [5.69, 1.52, 7.73], [3.93, 3.59, 1.31], [3.49, 5.96, 1.07], [0.51, 7.63, 9.27], [0.27, 9.03, 7.25], [0.71, 8.72, 2.31], [3.85, 9.07, 4.93], [4.45, 1.22, 1.22], [2.75, 6.55, 9.52], [3.29, 4.6, 8.24], [10.42, 0.69, 7.03], [8.93, 5.72, 4.71], [0.5, 6.52, 3.49], [4.23, 2.51, 9.57], [7.83, 4.42, 10.65], [1.87, 2.63, 8.44], [8.23, 1.86, 10.32], [7.59, 8.31, 9.5], [2.25, 4.32, 10.46], [6.66, 7.85, 7.36], [0.73, 0.52, 2.4], [10.36, 3.1, 6.63], [10.06, 7.8, 5.29], [6.3, 4.76, 1.79], [6.08, 8.68, 3.31], [1.87, 1.52, 6.31], [2.09, 4.63, 2.49], [4.46, 9.01, 7.31], [7.9, 10.22, 3.98], [6.81, 10.07, 7.92], [0.21, 3.13, 2.16], [7.08, 5.96, 8.87], [2.39, 0.22, 4.28], [0.3, 5.79, 6.11], [2.48, 5.81, 4.66], [1.62, 8.27, 4.88], [2.77, 10.23, 1.95], [7.17, 0.7, 1.79], [8.74, 4.16, 8.33], [7.23, 9.01, 1.09], [9.2, 5.22, 2.06], [6.96, 6.38, 3.27], [2.55, 1.93, 2.55], [6.1, 9.49, 5.63], [7.73, 7.87, 5.14], [9.35, 6.07, 9.95], [4.89, 6.37, 7.78], [9.31, 10.09, 1.69], [4.28, 0.59, 5.93], [4.21, 4.83, 5.96], [9.07, 1.43, 5.33], [10.14, 3.82, 0.04], [2.63, 8.28, 0.5], [1.24, 0.27, 8.77], [3.42, 10.4, 10.31], [5.34, 2.85, 2.97], [2.41, 8.9, 8.78]]}}, "density": {"method": "The volume that VASP's r²SCAN gave after the learned potential's quench.", "known_error": "Against 31 measured amorphous metals it was 3% high on average, and its root-mean-square error in a change was 9%.", "g_per_cm3": 10.5}}